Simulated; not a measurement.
{"formula": "CsMn4Cl9", "space_group": "I4_1/a", "property": "electronic permittivity and Born charges", "method": {"name": "HSE06 perturbation theory, with the ions held, on the structure from r²SCAN+U+rVV10 (U = 1.7 eV on Mn), in its magnetic order and averaged over that order's domains", "program": "dft", "known_error": "In our tests of HSE06 on 15 magnetic insulators, beside four in which it gave no value or didn't finish, the electronic permittivity was typically 6% from the measured one, and no crystal's mean error was much over 10%, except in two compounds of Eu, whose values were 20 and 51% too high."}, "notes": ["The indices and the reflectance, at normal incidence, hold well below the gap and above the vibrations, and the polarisability is by Clausius and Mossotti's relation. A single permittivity is a mean over directions, and the single index and the reflectance follow from the mean electronic permittivity. The principal indices are listed lowest first, and the birefringence is their spread.", "Tensors have x along a and y in the plane of a and b, and a Born tensor is that of the atom at its site's listed position, with a row for each direction of the field. An element's sites are numbered in the structure's order.", "The structure's stability wasn't tested in HSE06.", "The remaining notes are on the crystal's structure and ground state.", "In our tests on five chlorides and bromides, the gap in r²SCAN with a U was up to 1.5 eV too narrow.", "r²SCAN+U+rVV10 can choose the wrong magnetic order, or give one to a crystal that really has none."], "values": {"electronic_permittivity": 3.07, "refractive_index": 1.75, "principal_refractive_indices": [1.75, 1.755, 1.755], "birefringence": 0.006, "reflectance_below_the_gap": 0.075, "electronic_polarisability_Å3_per_formula_unit": 33.7, "electronic_permittivity_tensor": [[3.08, 0, 0], [0, 3.08, 0], [0, 0, 3.06]], "born_charges_e": [{"site": "Cs", "mean": 1.43, "tensor": [[1.41, 0.03, 0], [-0.03, 1.41, 0], [0, 0, 1.47]]}, {"site": "Mn", "mean": 2.26, "tensor": [[2.2, -0.05, 0.29], [-0.03, 2.34, 0.32], [0.18, 0.34, 2.24]]}, {"site": "Cl1", "mean": -1.34, "tensor": [[-1.76, 0.03, 0], [-0.03, -1.76, 0], [0, 0, -0.5]]}, {"site": "Cl2", "mean": -1.14, "tensor": [[-1.22, 0.13, -0.09], [0.11, -1.07, -0.17], [-0.05, -0.11, -1.13]]}, {"site": "Cl3", "mean": -1.14, "tensor": [[-1.19, -0.31, -0.18], [-0.27, -0.88, -0.04], [-0.13, -0.15, -1.35]]}]}, "structure": {"origin_choice": 2, "cell": {"a": 11.589, "c": 10.295}, "sites": [["Cs", "4a", 0, 0.25, 0.125], ["Mn", "16f", 0.1039, 0.0431, 0.6319], ["Cl", "4b", 0, 0.25, 0.625], ["Cl", "16f", 0.0971, 0.0428, 0.3808], ["Cl", "16f", 0.1022, 0.051, 0.8706]], "relaxed_in": "r²SCAN+U+rVV10 (U = 1.7 eV on Mn)", "starting_structure": "a calculated one from the Materials Project"}, "ground_state": {"method": "r²SCAN+U+rVV10", "program": "dft", "energy_above_hull_meV_per_atom": 0, "magnetic_order": "antiferromagnetic"}, "run_times": {"this_property": ["HSE06 single point (56 atoms, 2 k-points, spin-polarised): 55 s on 16 vCPUs (Intel Xeon).", "HSE06 DFPT permittivity and Born charges with their ground state (56 atoms, 2 k-points, further k-points of its own for the field's response, spin-polarised): 12 min on 32 vCPUs (Intel Xeon).", "Together these used 6.6 vCPU-hours."]}}